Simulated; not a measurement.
{"molecule": "MoCp2Cl", "what": "The cross section and rate for the ionisation of chlorobis(cyclopentadienyl)molybdenum by electrons, with its polarisability, in the gas", "formula": "C10H10ClMo", "ligands": {"Cp": "cyclopentadienyl"}, "about": "Each species is calculated as one molecule in vacuum, in its lowest form found. Molecules are chosen to fill series, and some have never been made.", "series": ["The ions of MCp2Cl, in the gas", "The ions of MoClX2, in the gas", "The ions of MoCp2X, in the gas", "The ions of MoCpₙCl, in the gas", "The ions of MoCp₃₋ₙClₙ, in the gas", "The ions of MoCp2Clₙ, in the gas"], "method": {"structure": "The lowest form found of the neutral, a doublet, from starts that the learned potential OrbMol-v2 proposed. It was relaxed in ωB97X-D3(BJ), in PySCF.", "cross_section": "The binary-encounter-Bethe (BEB) model of Kim and Rudd (Phys. Rev. A 50, 3954), a formula with no fitted constant, on the binding and kinetic energies of Hartree–Fock orbitals from PySCF 2.15.1. Those are in def2-TZVP. The level with the largest share (71%) of the orbital that ωB97X-D3(BJ)'s ion lacks is moved to ωB97M-V's vertical ionisation energy, as is any that lies above that, and the others keep Hartree–Fock's energies, which are often too deep. The rates depend strongly on those levels, so they're rougher than the peak. It's the total over all the ions that a collision gives, but leaves out excitation followed by autoionisation. Orbitals of like energies are listed together. Atoms beyond Ne have that basis uncontracted, and SBKJC core potentials, after Huo and Kim (Chem. Phys. Lett. 319, 576). Ionisation from those cores is left out.", "on_G₀W₀'s_levels": "The same sum, on ωB97X-D3(BJ)'s orbitals in that basis, with their binding energies from PySCF's G₀W₀ (density-fitted, by analytic continuation), and with no level moved. Each estimates a band of the photoelectron spectrum, without spin–orbit coupling, though beyond about 20 eV a real band often breaks up into satellites. Levels that DFT puts deeper than 40 eV only keep DFT's energies, and are marked so. A level's make-up is Löwdin's, in the free atoms' orbitals. Each spin has levels of its own, which only roughly stand for the ion's multiplets.", "dipole_and_polarisability": "ωB97M-V without its VV10 term, in PySCF, with all electrons in x2c-TZVPPall and diffuse functions. The polarisability is the electronic part alone, from the dipole in small static fields."}, "checks_against_measurements": ["On 1 measured peak cross section of a transition metal's compound, BEB on Hartree–Fock's levels is off by 0.30 Å² (2.0%), but that is too few to judge. BEB on G₀W₀'s levels is off by 9.7%.", "The rates, and the cross sections away from the peak, aren't checked.", "On 23 measured first photoelectron bands of transition metals' compounds (mostly closed shells), G₀W₀ is off by a mean of 0.25 eV (2.6%) and at most 0.7 eV, which passes the limit of 5% that was set beforehand. Their deeper levels aren't checked.", "On 16 measured polarisabilities (of hydrides, halides, three metallocenes and OsO4), ωB97M-V is off by a mean of 0.31 Å³ (3.6%), which passes the limit of 6% that was set beforehand, as do its trends. It had no case like this one, so this counts as unchecked."], "doubts": ["Some of these results are doubtful; see the notes after them."], "vertical_ionisation_energy_eV": {"ωB97M-V": 6.38, "PBE0-D3(BJ)": 6.3, "r²SCAN-D4": 6.23, "B2GP-PLYP-D3(BJ)": 6.31}, "Hartree–Fock_orbitals_[binding_eV,kinetic_eV,electrons]": [[7.8, 45.7, 1], [7.9, 41.6, 1, "moved to the ionisation energy"], [8.5, 47.1, 1], [9.0, 32.4, 1], [9.2, 32.4, 1], [9.6, 30.0, 1], [10.2, 32.4, 2], [10.5, 32.7, 3], [10.6, 22.1, 1], [11.5, 26.2, 2], [11.6, 30.5, 1], [11.7, 26.7, 2], [13.9, 29.3, 2], [14.8, 36.7, 7], [15.0, 36.4, 1], [15.6, 33.7, 5], [15.7, 25.7, 2], [15.8, 33.5, 3], [19.7, 26.5, 3], [20.0, 25.9, 1], [20.6, 36.1, 6], [21.0, 35.0, 2], [26.7, 36.1, 2], [26.8, 41.7, 6], [27.0, 19.6, 2], [32.4, 39.0, 4], [49.0, 50.1, 2], [50.8, 49.4, 2], [51.5, 49.3, 2], [81.7, 32.8, 2], [306.2, 435.9, 20]], "BEB_cross_section_Å²": {"8 eV": 0.282, "10 eV": 1.06, "12 eV": 2.83, "15 eV": 6.1, "20 eV": 12.2, "30 eV": 21.1, "50 eV": 28.4, "70 eV": 29.8, "100 eV": 28.9, "200 eV": 22.8, "500 eV": 13.3, "1000 eV": 8.07}, "its_peak": {"eV": 72, "Å²": 29.8}, "BEB_rate_coefficient_for_Maxwellian_electrons_m³_per_s": {"kT = 2 eV": {"value": 1.6e-15, "with_the_methods'_highest_and_lowest_ionisation_energies": [1.6e-15, 1.7e-15]}, "kT = 3 eV": {"value": 9.5e-15, "with_the_methods'_highest_and_lowest_ionisation_energies": [9.5e-15, 9.7e-15]}, "kT = 5 eV": {"value": 4.9e-14, "with_the_methods'_highest_and_lowest_ionisation_energies": [4.9e-14, 5e-14]}, "kT = 10 eV": {"value": 2.2e-13, "with_the_methods'_highest_and_lowest_ionisation_energies": [2.2e-13, 2.3e-13]}}, "on_G₀W₀'s_levels": {"G₀W₀_levels_[binding_eV,kinetic_eV,electrons,make-up]": [[6.4, 45.5, 2, "68% Mo 4d"], [6.7, 45.7, 1, "80% Mo 4d"], [8.8, 31.8, 2, "55% Cl 3p, 35% C 2p"], [9.4, 32.4, 2, "80% C 2p"], [9.9, 23.0, 1, "80% Cl 3p"], [9.9, 31.7, 2, "78% C 2p"], [10.1, 35.6, 2, "72% C 2p, 26% Mo 4d"], [10.3, 25.8, 1, "78% Cl 3p"], [10.8, 29.2, 3, "51% Cl 3p, 27% C 2p"], [10.9, 29.2, 1, "67% Cl 3p, 21% Mo 4d"], [12.7, 31.0, 2, "88% C 2p"], [13.4, 37.1, 8, "77% C 2p"], [14.0, 26.3, 2, "86% C 2p"], [14.1, 34.3, 4, "70% C 2p, 24% H 1s"], [14.3, 34.3, 4, "69% C 2p, 26% H 1s"], [17.8, 26.9, 4, "54% C 2p, 29% H 1s"], [18.2, 36.9, 6, "49% C 2p, 25% C 2s"], [18.5, 35.7, 2, "46% C 2p, 25% C 2s"], [22.7, 19.1, 2, "76% Cl 3s"], [22.7, 37.5, 2, "44% C 2s, 23% C 2p"], [22.9, 42.5, 6, "55% C 2s, 29% C 2p"], [27.2, 39.6, 4, "61% C 2s, 24% C 2p"], [43.8, 50.2, 1, "98% Mo 4p", "DFT's"], [45.0, 49.6, 3, "97% Mo 4p", "DFT's"], [45.7, 49.4, 2, "96% Mo 4p", "DFT's"], [72.1, 33.1, 2, "95% Mo 4s", "DFT's"], [280.3, 435.4, 20, "99% C 1s", "DFT's"]], "BEB_cross_section_Å²": {"8 eV": 0.68, "10 eV": 1.86, "12 eV": 4.32, "15 eV": 8.62, "20 eV": 16.0, "30 eV": 26.2, "50 eV": 33.8, "70 eV": 35.0, "100 eV": 33.5, "200 eV": 26.1, "500 eV": 15.1, "1000 eV": 9.1}, "its_peak": {"eV": 68, "Å²": 35.0}, "BEB_rate_coefficient_for_Maxwellian_electrons_m³_per_s": {"kT = 2 eV": 2.6e-15, "kT = 3 eV": 1.4e-14, "kT = 5 eV": 6.7e-14, "kT = 10 eV": 2.8e-13}, "agreement": "Its first level, at 6.32 eV, is 1% below ωB97M-V's vertical ionisation energy without its spin–orbit shift. Its peak is 17% above that on Hartree–Fock's levels, and its rate at kT = 3 eV is 46% above theirs."}, "in_ωB97M-V": {"dipole_moment_D": 4.35, "mean_polarisability_Å³": 22.4}, "atoms_in_ωB97X-D3(BJ)_Å": "Mo 0.000 0.000 0.000; C 1.314 1.886 0.275; C 0.610 2.014 -0.964; C 1.005 0.962 -1.820; C 1.959 0.175 -1.092; C 2.155 0.754 0.207; H 1.165 2.518 1.149; H -0.157 2.756 -1.176; H 0.677 0.803 -2.846; H 2.499 -0.683 -1.486; H 2.844 0.410 0.975; C 0.281 -2.060 0.967; C 0.399 -2.164 -0.460; C -0.862 -1.837 -1.063; C -1.746 -1.521 -0.007; C -1.047 -1.657 1.234; H 1.051 -2.284 1.702; H 1.284 -2.500 -0.995; H -1.103 -1.866 -2.124; H -2.768 -1.162 -0.116; H -1.456 -1.419 2.214; Cl -1.624 1.381 1.107", "notes_on_the_results": {"doubts": ["In ωB97M-V, MoCp2Cl⁺ at the neutral's structure is a mixture of spins (⟨S²⟩ is 0.29, against 0.00 for a pure singlet), and no energy is corrected for that."]}, "run_times": ["ωB97X-D3(BJ) relaxations of a neutral species, with its vibrations, and its single points in four functionals and with spin–orbit coupling, and its ions at that structure, its Hartree–Fock orbitals and its dipole in small fields, in PySCF (22 atoms): 2,812 s on 16 vCPUs (AMD EPYC).", "ωB97X-D3(BJ) single points of a neutral and its cation, with the neutral's Hartree–Fock orbitals and G0W0 levels, in PySCF (22 atoms): 1,197 s on 16 vCPUs (AMD EPYC)."]}